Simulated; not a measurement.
{"formula": "Y5Ir4Ge10", "space_group": "P4/mbm", "property": "Mössbauer parameters", "of": {"nucleus": "193Ir"}, "method": {"name": "r²SCAN", "program": "dft", "known_error": "These runs use's own PAW data, which differ from the ground state's."}, "notes": ["Spin–orbit coupling is left out, which can move the gradients at and beside Ir. In our tests it moved some heavy elements' by next to nothing, and Bi's in Bi₂Se₃ by over half.", "Where the asymmetry is near 1, the signs and Vzz's axis say little."], "values": {"sites": {"Ir": {"isomer_shift_mm_per_s": -0.09, "quadrupole_splitting_mm_per_s": -1.56, "Vzz_1e21_V_per_m2": -9.14, "asymmetry": 0.81, "Vzz_axis": "at right angles to c"}}}, "structure": {"cell": {"a": 12.965, "c": 4.327}, "sites": [["Y", "2a", 0, 0, 0], ["Y", "4h", 0.1147, 0.6147, 0.5], ["Y", "4h", 0.3261, 0.8261, 0.5], ["Ir", "8i", 0.0201, 0.2451, 0], ["Ge", "4g", 0.4326, 0.9326, 0], ["Ge", "8i", 0.1635, 0.7994, 0], ["Ge", "8j", 0.0052, 0.1566, 0.5]], "relaxed_in": "r²SCAN", "starting_structure": "a calculated one from the Materials Project"}, "ground_state": {"method": "r²SCAN", "program": "dft", "energy_above_hull_meV_per_atom": 4, "magnetic_order": "none"}, "notes_on_the_results": {"notes": ["The parameters are for atoms at rest. Velocities are for the γ ray of 73 keV. The splitting has the sign of eQVzz, for the ground level's tabulated quadrupole moment Q of +751 mb (Stone, IAEA, INDC(NDS)-0833, 2021).", "By Löwdin's projections in the DFT code, Ir's d orbitals hold 8.09 electrons, and dxy + dx²−y² − (dxz + dyz)/2 − dz² is −0.06, with z along the axis of Vzz. These counts move charge from anions to cations, so they compare only between sites with like neighbours, and to about 0.03 electron. A positive imbalance makes Vzz more positive, but uneven p orbitals, which aren't counted, often outweigh it.", "The isomer shift is against Ir metal, from the density at the nucleus by a straight line that is fitted to the measured shifts of 7 sites. So few sites make the known error itself unsure, and five of them are complex ions, which we calculated in salts of our own choice."]}, "run_times": {"this_property": ["r²SCAN single point with electric field gradients (38 atoms, 144 k-points): 2.4 min on 4 vCPUs (Intel Xeon).", "r²SCAN single point with electric field gradients on a coarser k-mesh as a check (38 atoms, 80 k-points): 2.4 min on 4 vCPUs (Intel Xeon).", "r²SCAN single point (38 atoms, 126 k-points): 67 s on 16 vCPUs (AMD EPYC).", "Together these used 37 vCPU-minutes."]}}